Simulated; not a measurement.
{"fragment": "B", "formula": "B", "face": "Rh(111)", "about": "Part of a network of reactions for the thermal atomic layer deposition of Rh on itself. The slab was cut from the crystal at rev-vdW-DF2's lattice (a = 3.811 Å), and is 6.6 Å thick, with its lowest 50% of atoms held. In rev-vdW-DF2's tests of this slab with Cl, CO and an adatom, a finer k-mesh than the energies' moved an energy of adsorption by up to 0.01 eV (0.6%), a wider cell (where the site was the same) by 0.04 eV (2.1%), and more held layers by 0.06 eV (3.0%), where the percentages are of those energies' mean size. The clean slab has no moment in rev-vdW-DF2, but r²SCAN+rVV10 has a magnetic state that is 3 meV an atom lower, which isn't used.", "method": "Plane-wave PAW DFT. rev-vdW-DF2 made the structures and vibrations, from starts that learned potentials proposed, and r²SCAN+rVV10, optB88-vdW and RPBE are single points on those structures. optB88-vdW is close kin to rev-vdW-DF2, so their agreement shows little, and RPBE has no dispersion, so it binds large fragments too weakly. A star marks what is adsorbed. Each fragment is alone in its cell on a clean face, where a film that grows is crowded and rough. Energies are electronic, with no zero-point energy unless they say so. The slab is Rh64, with its lowest 32 atoms held, in a cell of 1.01 nm² by 20 Å, with a dipole correction. Its k-mesh is 2×2 shifted for structures and 3×3 shifted for energies, which are extrapolated from a Gaussian smearing of 0.2 eV. Each energy had a search for lower electronic states. rev-vdW-DF2's also tested for a magnet, and the other methods have spin only where it found one. Free molecules and solids were relaxed in rev-vdW-DF2 too, in cells and meshes of their own, and each method has one cutoff for them and the slab. Atoms count as bonded within 1.22 times the sum of their covalent radii plus 0.1 Å, and hollows of different stacking aren't told apart. Wavenumbers are with the slab held still, so by the reduced mass the stretch of a bond to one of its atoms is too low, by up to about half where that atom is much the lighter.", "search": "The learned potential PET-MAD relaxed 32 starts, which were made by docking it at random sites. Another learned potential relaxed 48 more starts. DFT relaxed 2 of the proposed structures.", "known_errors": ["Against 9 binding energies of H, O and small molecules on Ru, Rh and Ir, derived from measurements, the mean absolute error was 0.33 eV (29% of the mean size) in rev-vdW-DF2, 0.49 (43%) in r²SCAN+rVV10, 0.33 (29%) in optB88-vdW and 0.29 (25%) in RPBE. In rev-vdW-DF2, all of them were too strong. RPBE's error is mostly that of NH₃ and two alkanes, which it binds too weakly or not at all. In rev-vdW-DF2, 7 differences between them of over 0.2 eV (0.61 on average) were 25% off, and 100% had the right sign. So rev-vdW-DF2 missed our pass mark (0.2 eV and 25%, with differences under 50% off and 85% right in sign). Trends between faces are barely tested. No measured case had a halogen, a precursor or a large ligand, or was on Mo or a compound.", "No measured case had B, Si, P, a bare cluster or a C–C scission, and the error in an energy of formation grows with each atom.", "A random 75 early fragments were searched again, about three times as hard and from another seed. In rev-vdW-DF2 that found a state over 0.1 eV lower (3% of a mean formation energy) in 6 of them, by at most 0.8 eV. The larger ones among them had had about 50 to 65 starts on PET-MAD, where later ones have 112."], "formation_energy_eV": {"reaction": "BH3(g) → B* + 1.5 H2(g)", "rev-vdW-DF2": -1.29, "r²SCAN+rVV10": -1.44, "optB88-vdW": -1.14, "RPBE": -0.96, "range": "0.48 eV, 40% of their mean size (0.30 eV without RPBE)", "signs": "agree"}, "in_rev-vdW-DF2": {"bonded": "B to 3 Rh", "bonds_to_the_slab_Å": {"B1–Rh(s)": [1.97, 1.97, 1.97]}, "bader_charge_e": 0.32, "work_function_eV": {"clean": 5.43, "with_it": 5.5}, "d_band_centre_of_the_bonded_atoms_when_clean_eV": -1.77, "largest_move_of_a_slab_atom_Å": 0.13, "wavenumbers_cm-1": "456 462 553", "poses_and_their_eV_above_it_on_the_structures_mesh": [["B to 3 Rh", 0.0], ["B to 3 Rh", 0.25]], "structure_Å": "B1 0.00 0.00 1.12; Rh(s) -1.44 -0.82 0.06; Rh(s) -0.01 1.66 0.06; Rh(s) 1.44 -0.83 0.06"}, "run_times": ["a search for a fragment's poses with the learned potential PET-MAD (65 atoms): 53 s on 16 vCPUs (AMD EPYC).", "relaxations with a learned potential, and not DFT (65 atoms): 7 s on one shared H100.", "rev-vdW-DF2 relaxation of a slab, 3 runs (64 to 65 atoms): 27 to 56 s each on 16 vCPUs (AMD EPYC).", "rev-vdW-DF2 single point on a slab, with a search for lower electronic states, 3 runs (64 to 65 atoms): 15 to 267 s each on 16 vCPUs (AMD EPYC).", "r²SCAN+rVV10 single point on a slab, with a search for lower electronic states, 2 runs (64 to 65 atoms): 103 to 139 s each on 16 vCPUs (AMD EPYC).", "optB88-vdW single point on a slab, with a search for lower electronic states, 2 runs (64 to 65 atoms): 34 to 61 s each on 16 vCPUs (AMD EPYC).", "RPBE single point on a slab, with a search for lower electronic states, 2 runs (64 to 65 atoms): 28 to 35 s each on 16 vCPUs (AMD EPYC).", "rev-vdW-DF2 force constants of an adsorbate by finite differences in the DFT code (65 atoms): 92 s on 16 vCPUs (AMD EPYC)."]}